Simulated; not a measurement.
{"formula": "MgCoGeO4", "space_group": "Imma", "property": "refractive index and optical absorption", "method": {"name": "r²SCAN+U by independent particles, moved to HSE06's gap, without excitons, local fields, phonons or spin–orbit coupling", "program": "dft", "known_error": "We have no test on magnets, and in our tests on 54 other crystals with direct gaps over 1.2 eV, it missed the refractive index measured below the gap by 3% on average."}, "notes": ["In a magnet one shift for all transitions is crude, and those within an ion's own shell, which colour many such crystals, are missing.", "The onsets share the error of HSE06's gap. In our tests on 44 magnetic insulators of 3d metals, HSE06 missed the measured gap, mostly an edge of absorption, by 0.7 eV on average, and was usually too wide.", "The remaining notes are on the crystal's structure and ground state.", "In our tests on oxides, the gap in r²SCAN with a U missed measured ones by 0.5 eV on average, and was about as often too wide as too narrow.", "r²SCAN+U can choose the wrong magnetic order, or give one to a crystal that really has none."], "values": {"refractive_index_at_long_wavelengths": 1.86, "electronic_permittivity": 3.47, "refractive_index_at_589_nm": 1.89, "refractive_index_at_589_nm_by_polarisation": {"along a": 1.91, "along b": 1.88, "along c": 1.88}, "birefringence_at_long_wavelengths": 0.031, "birefringence_at_589_nm": 0.034, "abbe_number": 40, "onset_of_direct_absorption_at_1_per_μm_eV": 4.29, "onset_above_band_gap_eV": 1.1, "onset_of_direct_absorption_at_10_per_μm_eV": 5.52, "direct_absorption_at_589_nm_per_μm": 0, "efficiency_of_an_ideal_solar_cell_0.5_μm_thick_by_direct_absorption_percent": 0.2}, "structure": {"cell": {"a": 5.84, "b": 5.854, "c": 8.58}, "sites": [["Mg", "4e", 0, 0.25, 0.611], ["Co", "4a", 0, 0, 0], ["Ge", "4c", 0.25, 0.25, 0.25], ["O", "8h", 0, 0.0278, 0.2499], ["O", "8i", 0.2409, 0.25, 0.0339]], "relaxed_in": "r²SCAN+U (U = 2.3 eV on Co)", "starting_structure": "a calculated one from the Alexandria database"}, "ground_state": {"method": "r²SCAN+U", "program": "dft", "energy_above_hull_meV_per_atom": 38, "magnetic_order": "antiferromagnetic"}, "notes_on_the_results": {"notes": ["Every transition is moved up by 0.92 eV, which makes the least direct gap 3.19 eV, as in HSE06. That is also its band gap.", "The transition across r²SCAN+U's least direct gap is forbidden or nearly so: its Kane energy 2|p|²/m is under 0.01 eV. The first transition at that point whose mean Kane energy is 1 eV or more lies 1.98 eV higher.", "Direct absorption that is under 1 per μm, but can still matter in a thick piece, begins at the least direct gap of 3.19 eV.", "Some polarisation reaches 1 per μm at 4.24 eV, and at 4.45 eV all of them do, a spread of 0.21 eV. By axis, it is first reached at 4.24 eV along a, 4.45 eV along b and 4.29 eV along c.", "Sunlight (AM1.5G) offers 1.1 mA/cm² above the band gap of 3.19 eV, of which a film 500 nm thick on a mirror, with no reflection at its front, absorbs 0.1. With only the radiative loss of a perfect absorber with that gap, a film's efficiency would be 0.2%."]}, "run_times": {"this_property": ["HSE06 single point with band energies (28 atoms, 24 k-points, bands at 4 k-points, spin-polarised): 62 s on 16 vCPUs (AMD EPYC).", "r²SCAN+U single point with independent-particle optics (28 atoms, 150 k-points, 75-point k-mesh for the optics, 220 bands, k·p interpolation between the k-points, spin-polarised): 64 s on 16 vCPUs (AMD EPYC).", "r²SCAN+U single point with independent-particle optics (28 atoms, 150 k-points, 1 k-point for the optics, 58 empty bands, spin-polarised): 58 s on 16 vCPUs (AMD EPYC).", "Together these used 49 vCPU-minutes."]}}